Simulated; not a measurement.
{"formula": "Cu2Cr3TiSe8", "space_group": "R-3m", "property": "orbital make-up of the electronic states", "method": {"name": "r²SCAN, with Löwdin's projections of the states", "program": "our DFT code", "known_error": "In our tests on 61 crystals, our DFT code and VASP agreed within 0.05 eV on a centre and 1 point on a share nine times in ten, but another choice of orbitals often changes a share by 10 to 60% of itself, and typically moves a centre by 0.1 eV, or by 0.3 for an early metal's d and 0.7 for a metal's p."}, "notes": ["Our DFT code projects the states on free atoms' orbitals, made orthogonal by Löwdin's method, and our own script averages over energy, so counts and shares are approximate.", "A shell's centre is the mean energy of the middle 80% of its filled states, over all its element's atoms, and its marks are the means around their 10% and 90% points. Its count includes its share of the bonds, so a formally empty shell has one too.", "Energies are from the Fermi level, and states are counted down to −12 eV, or −17 for Cr 3d, Ti 3d and Se 4p. A shell may have gaps between its marks, so its centre is a mean and needn't be a level. Weight in a distant band can pull a mark far out, and the centre too.", "Densities of states are of both spins, and are converged to about 5%, except beside narrow peaks and in dips. Those at the Fermi level are averaged over about 0.1 eV, so beside a steep edge they take in its tail.", "The rest of the states lies in shells that aren't named, such as most elements' outer s, or in no orbital, as between the atoms. Most metals' empty p shells aren't projected on, so their neighbours' counts and shares take in part of that weight.", "These states are calculated without spin–orbit coupling, which would split Se 4p.", "The remaining notes are on the crystal's structure and ground state.", "Without a U, r²SCAN can turn an insulating sulfide or selenide with moments into a metal, as r²SCAN did GaV₄S₈ in our tests, though most such metals had no gap in HSE06 either.", "r²SCAN can give a metal moments that are too large, or that the real one lacks, and can choose the wrong order."], "caution": "The crystal's structure or ground state is in some doubt; see the notes after the results.", "structure": {"cell": {"a": 7.433, "c": 17.768}, "sites": [["Cu", "6c", 0, 0, 0.3753], ["Cr", "9d", 0.5, 0, 0.5], ["Ti", "3a", 0, 0, 0], ["Se", "6c", 0, 0, 0.2422], ["Se", "18h", 0.1591, 0.8409, 0.0862]], "relaxed_in": "r²SCAN", "starting_structure": "a calculated one from the Materials Project"}, "values": {"filled_shells": {"Cu 3d": {"electrons_per_atom": 9.7, "centre_eV": -2.15, "lower_mark_eV": -3.7, "upper_mark_eV": -0.9}, "Cr 3d": {"electrons_per_atom": 4.7, "centre_eV": -2.16, "lower_mark_eV": -4.7, "upper_mark_eV": -0.9}, "Ti 3d": {"electrons_per_atom": 2.6, "centre_eV": -2.79, "lower_mark_eV": null, "upper_mark_eV": -0.8}, "Se 4p": {"electrons_per_atom": 4.6, "centre_eV": -3.1, "lower_mark_eV": -5.1, "upper_mark_eV": -0.9}}, "states_at_the_fermi_level_per_eV_per_atom": 0.31, "mean_states_per_eV_per_atom_in_ranges_from_the_fermi_level": {"−1.5 to 0 eV": 0.91, "−0.3 to 0 eV": 0.39, "0 to 0.3 eV": 0.2, "0 to 1.5 eV": 0.36}, "shares_at_the_fermi_level_percent": {"Se 4p": 60, "Cu 3d": 16, "Cr 3d": 14, "Ti 3d": 6, "the rest": 3}, "states_at_the_fermi_level_per_eV_per_atom_of_its_element": {"Cu 3d": 0.35, "Cr 3d": 0.2, "Ti 3d": 0.26, "Se 4p": 0.33}}, "ground_state": {"method": "r²SCAN", "program": "our DFT code", "energy_above_hull_meV_per_atom": 2, "magnetic_order": "ferromagnetic", "kind_of_order_is_decided_in_this_method": false}, "notes_on_the_results": {"notes": ["Part of Ti 3d lies far down, among the s bands, which pull its lower mark down to −7.1 eV, so that isn't given as a value.", "Within 1.5 eV of the Fermi level the density of states, per eV and atom and averaged over about 0.1 eV, is highest (1.99) at −1.40 eV. It stays above half of that from −2.63 to −0.88 eV, which reaches beyond those 1.5 eV. Within 1.5 eV of the Fermi level it is lowest (0.028) at +0.50 eV.", "The remaining notes are on the crystal's structure and ground state.", "The magnetic order is undecided, since the lowest states are too close to rank with confidence."]}, "run_times": {"this_property": ["Our DFT code, r²SCAN single point with density of states (14 atoms, 6×6×6 k-mesh, 11×11×11 k-mesh for the density of states, spin-polarised): 65 s on 16 vCPUs (AMD EPYC)."]}}